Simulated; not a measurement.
{"material": "β-Ga₂O₃/β-Al₀.₂₅In₀.₂₅Ga₁.₅O₃ on β-Al₀.₂₅In₀.₂₅Ga₁.₅O₃(−201)", "family": "junctions of β-Ga₂O₃'s alloys", "design": {"substrate": "beta-Al0.25In0.25Ga1.5O3", "face": "-201", "first": "beta-Ga2O3", "second": "beta-Al0.25In0.25Ga1.5O3"}, "junction": "β-Ga₂O₃/β-Al₀.₂₅In₀.₂₅Ga₁.₅O₃ on β-Al₀.₂₅In₀.₂₅Ga₁.₅O₃(−201)", "structure": "β-gallia", "substrate": "β-Al₀.₂₅In₀.₂₅Ga₁.₅O₃", "face": "(−201)", "method": {"program": "dft", "version": "0.2.0 for most permittivities and relaxations of superlattices", "settings": "PAW at 520 eV. Each layer is relaxed in r²SCAN as a strained bulk crystal. Its band edges are those of a dielectric-dependent hybrid, which is PBE0 with its share of exact exchange set once to the inverse of the layer's electronic permittivity in r²SCAN. r²SCAN adds the shifts from a finer k-mesh and from spin–orbit coupling. The potentials at the atoms of an r²SCAN superlattice line up the two layers, whose middles are held while the interfaces relax, and the barriers are the mean of its two interfaces'."}, "check_against_measurements": {"summary": "The barrier for electrons was compared with 10 measured junctions of β-(Al,Ga)₂O₃ on β-Ga₂O₃ (Bhuiyan et al., 2020, 2021 and 2023; Wakabayashi et al., 2018), each a valence offset from photoemission plus measured gaps, with up to 52% Al, which was rounded to eighths. Its mean error was 0.07 eV in a value and 0.12 eV in a change between two junctions, but nine of the ten come from one laboratory and are uncertain by 0.15 to 0.2 eV, and four are on (100), which isn't offered here since its calculated value depends by up to 0.2 eV on where the alloy's cell is cut. The barrier for holes, on which the type of alignment rests, failed its check, and the face's effect, alloys with In or more Al, other substrates and the gaps are unchecked.", "properties": {"barrier for electrons": {"bar": "met", "least_change_taken_as_resolved": "0.2 eV"}}, "failed": {"barrier for holes": "an error in a change of 0.133 eV, against a bar of 0.06 and 0.125 for predicting no change"}}, "warnings": "An alloy is one small ordered cell, the interfaces are undoped, and the atoms don't vibrate. Whether a layer could be grown, or would relax its strain, separate or take another structure, is untested.", "definitions": "The barrier for electrons is the second layer's conduction edge less the first's, and that for holes is the first's valence edge less the second's. Of the four methods, the last is the result, and the only one that the check against measurements speaks of. The substrate only sets the lattice in the plane. Strain is positive under tension, against a lattice that in an alloy is interpolated linearly between calculated ones.", "barriers_from_the_first_layer_into_the_second_eV": {"r²SCAN": {"electrons": 0.135, "holes": -0.123}, "HSE06": {"electrons": 0.108, "holes": -0.123}, "dielectric-dependent hybrid": {"electrons": 0.134, "holes": -0.076}, "that hybrid with spin–orbit coupling": {"electrons": 0.134, "holes": -0.076}}, "calculated_alignment": "between straddling and staggered, as one barrier is under 0.1 eV", "layers": [{"material": "β-Ga₂O₃", "is_an_ordered_model_of_an_alloy": false, "strains_along_the_cell_vectors_in_the_plane_percent": [1.29, 1.02], "principal_strains_in_the_plane_percent": [1.02, 1.29], "strain_along_the_growth_percent": -0.91, "mean_bonds_A": {"Ga–O": 2.009, "Ga–O in tetrahedra": 1.85}, "electronic_permittivity_r2scan": 3.8, "share_of_exact_exchange": 0.263, "orbitals_of_the_edges_r2scan": {"valence": {"O 2p": 0.985, "Ga 3d": 0.011}, "conduction": {"O 2s": 0.315, "O 2p": 0.009, "Ga 4s": 0.666, "Ga 4p": 0.009}}, "gap_eV": {"r²SCAN": 2.893, "HSE06": 4.037, "dielectric-dependent hybrid": 4.89, "that hybrid with spin–orbit coupling": 4.891}, "structure_before_relaxing_A": {"symbols": ["O", "O", "O", "O", "O", "O", "O", "O", "O", "O", "O", "O", "Ga", "Ga", "Ga", "Ga", "Ga", "Ga", "Ga", "Ga"], "cell": [[14.927203, 0.0, 0.0], [0.0, 3.07, 0.0], [3.40307, 0.0, 4.658467]], "positions": [[3.320872, 0.0, 1.010887], [10.784474, 1.535, 1.010887], [13.21289, 0.0, 1.024863], [5.749288, 1.535, 1.024863], [8.305706, 0.0, 1.234494], [15.769307, 1.535, 1.234494], [10.024567, 0.0, 3.423973], [2.560965, 1.535, 3.423973], [5.117383, 0.0, 3.633604], [12.580984, 1.535, 3.633604], [15.0094, 0.0, 3.64758], [7.545799, 1.535, 3.64758], [5.095667, 0.0, 0.027951], [12.559269, 1.535, 0.027951], [13.234605, 0.0, 4.630516], [5.771004, 1.535, 4.630516], [14.893936, 0.0, 1.79351], [7.430335, 1.535, 1.79351], [3.436336, 0.0, 2.864957], [10.899938, 1.535, 2.864957]]}, "structure_after_relaxing_A": {"symbols": ["O", "O", "O", "O", "O", "O", "O", "O", "O", "O", "O", "O", "Ga", "Ga", "Ga", "Ga", "Ga", "Ga", "Ga", "Ga"], "cell": [[14.927203, 0.0, 0.0], [0.0, 3.07, 0.0], [3.459927, 0.0, 4.648014]], "positions": [[3.347039, 0.0, 1.011514], [10.81064, 1.535, 1.011514], [13.247924, 0.0, 1.007037], [5.784322, 1.535, 1.007037], [8.32266, 0.0, 1.221542], [15.786261, 1.535, 1.221542], [10.06447, 0.0, 3.426472], [2.600868, 1.535, 3.426472], [5.139206, 0.0, 3.640976], [12.602807, 1.535, 3.640976], [15.040091, 0.0, 3.6365], [7.576489, 1.535, 3.6365], [5.098349, 0.0, 0.017062], [12.56195, 1.535, 0.017062], [13.288781, 0.0, 4.630951], [5.82518, 1.535, 4.630951], [14.921592, 0.0, 1.770072], [7.457991, 1.535, 1.770072], [3.465537, 0.0, 2.877942], [10.929139, 1.535, 2.877942]]}}, {"material": "β-Al₀.₂₅In₀.₂₅Ga₁.₅O₃", "is_an_ordered_model_of_an_alloy": true, "strains_along_the_cell_vectors_in_the_plane_percent": [0.0, 0.0], "principal_strains_in_the_plane_percent": [0.0, 0.0], "strain_along_the_growth_percent": 0.0, "mean_bonds_A": {"In–O": 2.139, "Al–O": 1.954, "Ga–O": 2.01, "Ga–O in tetrahedra": 1.847}, "electronic_permittivity_r2scan": 3.71, "share_of_exact_exchange": 0.27, "orbitals_of_the_edges_r2scan": {"valence": {"O 2p": 0.985, "Ga 3d": 0.011}, "conduction": {"O 2s": 0.303, "O 2p": 0.036, "In 5s": 0.122, "Al 3s": 0.038, "Ga 4s": 0.486, "Ga 4p": 0.013}}, "gap_eV": {"r²SCAN": 2.905, "HSE06": 4.022, "dielectric-dependent hybrid": 4.948, "that hybrid with spin–orbit coupling": 4.949}, "structure_before_relaxing_A": {"symbols": ["O", "O", "O", "O", "O", "O", "O", "O", "O", "O", "O", "O", "In", "Al", "Ga", "Ga", "Ga", "Ga", "Ga", "Ga"], "cell": [[14.927203, 0.0, 0.0], [0.0, 3.07, 0.0], [3.448167, 0.0, 4.71088]], "positions": [[3.330658, 0.0, 1.022261], [10.79426, 1.535, 1.022261], [13.222811, 0.0, 1.036394], [5.75921, 1.535, 1.036394], [8.317657, 0.0, 1.248383], [15.781258, 1.535, 1.248383], [10.057713, 0.0, 3.462497], [2.594112, 1.535, 3.462497], [5.152559, 0.0, 3.674486], [12.61616, 1.535, 3.674486], [15.044712, 0.0, 3.688619], [7.58111, 1.535, 3.688619], [5.095938, 0.0, 0.028265], [12.559539, 1.535, 0.028265], [13.279432, 0.0, 4.682614], [5.815831, 1.535, 4.682614], [14.911299, 0.0, 1.813689], [7.447697, 1.535, 1.813689], [3.464071, 0.0, 2.897191], [10.927672, 1.535, 2.897191]]}, "structure_after_relaxing_A": {"symbols": ["O", "O", "O", "O", "O", "O", "O", "O", "O", "O", "O", "O", "In", "Al", "Ga", "Ga", "Ga", "Ga", "Ga", "Ga"], "cell": [[14.927203, 0.0, 0.0], [0.0, 3.07, 0.0], [3.472715, 0.0, 4.71103]], "positions": [[3.176659, -0.0, 1.067377], [10.917996, 1.535, 0.97317], [13.200905, -0.0, 0.967886], [5.86735, 1.535, 1.168017], [8.437297, 0.0, 1.248886], [15.684191, 1.535, 1.267164], [10.265239, 0.0, 3.389681], [2.512926, 1.535, 3.514893], [5.012165, -0.0, 3.726962], [12.737675, 1.535, 3.675811], [15.110143, 0.0, 3.694786], [7.47471, 1.535, 3.644826], [5.102785, -0.0, 0.001193], [12.561932, 1.535, -0.004019], [13.391003, 0.0, 4.691], [5.689195, 1.535, 4.706026], [14.83737, -0.0, 1.828343], [7.560993, 1.535, 1.789175], [3.347508, -0.0, 2.93122], [11.111134, 1.535, 2.827907]]}}], "superlattice": {"thicknesses_A": {"β-Al₀.₂₅In₀.₂₅Ga₁.₅O₃": 14.1, "β-Ga₂O₃": 13.9}, "atoms_held": [1, 4, 7, 10, 13, 16, 19, 22, 25, 28, 31, 34, 37, 40, 43, 46, 49, 52, 55, 58, 61, 64, 67, 70, 73, 76, 79, 82, 85, 88, 91, 94, 97, 100, 103, 106, 109, 112, 115, 118], "structure_before_relaxing_A": {"symbols": ["O", "O", "O", "O", "O", "O", "O", "O", "O", "O", "O", "O", "O", "O", "O", "O", "O", "O", "O", "O", "O", "O", "O", "O", "O", "O", "O", "O", "O", "O", "O", "O", "O", "O", "O", "O", "In", "In", "In", "Al", "Al", "Al", "Ga", "Ga", "Ga", "Ga", "Ga", "Ga", "Ga", "Ga", "Ga", "Ga", "Ga", "Ga", "Ga", "Ga", "Ga", "Ga", "Ga", "Ga", "O", "O", "O", "O", "O", "O", "O", "O", "O", "O", "O", "O", "O", "O", "O", "O", "O", "O", "O", "O", "O", "O", "O", "O", "O", "O", "O", "O", "O", "O", "O", "O", "O", "O", "O", "O", "Ga", "Ga", "Ga", "Ga", "Ga", "Ga", "Ga", "Ga", "Ga", "Ga", "Ga", "Ga", "Ga", "Ga", "Ga", "Ga", "Ga", "Ga", "Ga", "Ga", "Ga", "Ga", "Ga", "Ga"], "cell": [[14.927203, 0.0, 0.0], [0.0, 3.07, 0.0], [5.870723, 0.0, 28.077132]], "positions": [[3.176659, 0.0, 1.067377], [6.649374, 0.0, 5.778407], [10.122089, 0.0, 10.489437], [10.917996, 1.535, 0.97317], [14.390711, 1.535, 5.6842], [2.936223, 1.535, 10.39523], [13.200905, 0.0, 0.967886], [1.746417, 0.0, 5.678916], [5.219132, 0.0, 10.389946], [5.86735, 1.535, 1.168017], [9.340065, 1.535, 5.879047], [12.81278, 1.535, 10.590077], [8.437297, 0.0, 1.248886], [11.910012, 0.0, 5.959916], [15.382727, 0.0, 10.670946], [0.756988, 1.535, 1.267164], [4.229703, 1.535, 5.978194], [7.702418, 1.535, 10.689224], [10.265239, 0.0, 3.389681], [13.737954, 0.0, 8.100711], [17.210669, 0.0, 12.811741], [2.512926, 1.535, 3.514893], [5.985641, 1.535, 8.225923], [9.458356, 1.535, 12.936953], [5.012165, 0.0, 3.726962], [8.48488, 0.0, 8.437992], [11.957595, 0.0, 13.149022], [12.737675, 1.535, 3.675811], [16.21039, 1.535, 8.386841], [4.755902, 1.535, 13.097871], [15.110143, 0.0, 3.694786], [3.655655, 0.0, 8.405816], [7.12837, 0.0, 13.116846], [7.47471, 1.535, 3.644826], [10.947425, 1.535, 8.355856], [14.42014, 1.535, 13.066886], [5.102785, 0.0, 0.001193], [8.5755, 0.0, 4.712223], [12.048215, 0.0, 9.423253], [18.432655, 1.535, 28.073113], [1.107444, 1.535, 4.707011], [4.580159, 1.535, 9.418041], [13.391003, 0.0, 4.691], [16.863718, 0.0, 9.40203], [5.40923, 0.0, 14.11306], [5.689195, 1.535, 4.706026], [9.16191, 1.535, 9.417056], [12.634625, 1.535, 14.128086], [14.83737, 0.0, 1.828343], [3.382882, 0.0, 6.539373], [6.855597, 0.0, 11.250403], [7.560993, 1.535, 1.789175], [11.033708, 1.535, 6.500205], [14.506423, 1.535, 11.211235], [3.347508, 0.0, 2.93122], [6.820223, 0.0, 7.64225], [10.292938, 0.0, 12.35328], [11.111134, 1.535, 2.827907], [14.583849, 1.535, 7.538937], [3.129361, 1.535, 12.249967], [13.765184, 0.0, 15.144604], [17.225111, 0.0, 19.792618], [5.757835, 0.0, 24.440632], [6.301582, 1.535, 15.144604], [9.761509, 1.535, 19.792618], [13.221436, 1.535, 24.440632], [8.738866, 0.0, 15.140127], [12.198793, 0.0, 19.788141], [15.65872, 0.0, 24.436155], [16.202467, 1.535, 15.140127], [4.735191, 1.535, 19.788141], [8.195118, 1.535, 24.436155], [3.813602, 0.0, 15.354632], [7.273529, 0.0, 20.002646], [10.733456, 0.0, 24.65066], [11.277203, 1.535, 15.354632], [14.73713, 1.535, 20.002646], [18.197057, 1.535, 24.65066], [5.555412, 0.0, 17.559562], [9.015339, 0.0, 22.207576], [12.475266, 0.0, 26.85559], [13.019013, 1.535, 17.559562], [16.47894, 1.535, 22.207576], [19.938867, 1.535, 26.85559], [15.557351, 0.0, 17.774066], [19.017278, 0.0, 22.42208], [7.550002, 0.0, 27.070094], [8.093749, 1.535, 17.774066], [11.553676, 1.535, 22.42208], [15.013603, 1.535, 27.070094], [10.531033, 0.0, 17.76959], [13.99096, 0.0, 22.417604], [17.450887, 0.0, 27.065618], [17.994634, 1.535, 17.76959], [6.527358, 1.535, 22.417604], [9.987285, 1.535, 27.065618], [15.516494, 0.0, 14.150152], [4.049218, 0.0, 18.798166], [7.509145, 0.0, 23.44618], [8.052892, 1.535, 14.150152], [11.512819, 1.535, 18.798166], [14.972746, 1.535, 23.44618], [8.779723, 0.0, 18.764041], [12.23965, 0.0, 23.412055], [15.699577, 0.0, 28.060069], [16.243325, 1.535, 18.764041], [19.703252, 1.535, 23.412055], [8.235976, 1.535, 28.060069], [10.412534, 0.0, 15.903162], [13.872461, 0.0, 20.551176], [17.332388, 0.0, 25.19919], [17.876136, 1.535, 15.903162], [6.40886, 1.535, 20.551176], [9.868787, 1.535, 25.19919], [13.883682, 0.0, 17.011032], [17.343609, 0.0, 21.659046], [5.876333, 0.0, 26.30706], [6.420081, 1.535, 17.011032], [9.880008, 1.535, 21.659046], [13.339935, 1.535, 26.30706]]}, "structure_after_relaxing_A": {"symbols": ["O", "O", "O", "O", "O", "O", "O", "O", "O", "O", "O", "O", "O", "O", "O", "O", "O", "O", "O", "O", "O", "O", "O", "O", "O", "O", "O", "O", "O", "O", "O", "O", "O", "O", "O", "O", "In", "In", "In", "Al", "Al", "Al", "Ga", "Ga", "Ga", "Ga", "Ga", "Ga", "Ga", "Ga", "Ga", "Ga", "Ga", "Ga", "Ga", "Ga", "Ga", "Ga", "Ga", "Ga", "O", "O", "O", "O", "O", "O", "O", "O", "O", "O", "O", "O", "O", "O", "O", "O", "O", "O", "O", "O", "O", "O", "O", "O", "O", "O", "O", "O", "O", "O", "O", "O", "O", "O", "O", "O", "Ga", "Ga", "Ga", "Ga", "Ga", "Ga", "Ga", "Ga", "Ga", "Ga", "Ga", "Ga", "Ga", "Ga", "Ga", "Ga", "Ga", "Ga", "Ga", "Ga", "Ga", "Ga", "Ga", "Ga"], "cell": [[14.927203, 0.0, 0.0], [0.0, 3.07, 0.0], [5.870723, 0.0, 28.077132]], "positions": [[3.181864, 0.0, 1.095572], [6.649374, 0.0, 5.778407], [10.136029, 0.0, 10.480215], [10.938131, 1.535, 0.979099], [14.390711, 1.535, 5.6842], [2.92006, 1.535, 10.427895], [13.223992, 0.0, 0.970999], [1.746417, 0.0, 5.678916], [5.221915, 0.0, 10.37491], [5.860884, 1.535, 1.174617], [9.340065, 1.535, 5.879047], [12.833264, 1.535, 10.609655], [8.444536, 0.0, 1.265455], [11.910012, 0.0, 5.959916], [15.375784, -0.0, 10.648806], [0.762744, 1.535, 1.276392], [4.229703, 1.535, 5.978194], [7.709785, 1.535, 10.698123], [10.272144, 0.0, 3.394976], [13.737954, 0.0, 8.100711], [17.036011, -0.0, 12.866019], [2.513972, 1.535, 3.522198], [5.985641, 1.535, 8.225923], [9.520427, 1.535, 12.910355], [5.021647, 0.0, 3.734609], [8.48488, 0.0, 8.437992], [12.046062, 0.0, 13.114563], [12.747322, 1.535, 3.674969], [16.21039, 1.535, 8.386841], [4.634919, 1.535, 13.099915], [15.114746, 0.0, 3.701523], [3.655655, 0.0, 8.405816], [7.035405, -0.0, 13.107633], [7.475384, 1.535, 3.64773], [10.947425, 1.535, 8.355856], [14.558439, 1.535, 13.105915], [5.089278, -0.0, 0.009212], [8.5755, 0.0, 4.712223], [12.063228, 0.0, 9.432753], [18.45995, 1.535, 28.083687], [1.107444, 1.535, 4.707011], [4.577423, 1.535, 9.433074], [13.392057, 0.0, 4.700223], [16.863718, 0.0, 9.40203], [5.308477, -0.0, 14.105639], [5.696217, 1.535, 4.716297], [9.16191, 1.535, 9.417056], [12.760322, 1.535, 14.074368], [14.848174, 0.0, 1.844789], [3.382882, 0.0, 6.539373], [6.849431, -0.0, 11.235116], [7.557957, 1.535, 1.792477], [11.033708, 1.535, 6.500205], [14.534453, 1.535, 11.241457], [3.357046, 0.0, 2.956492], [6.820223, 0.0, 7.64225], [10.361124, 0.0, 12.338758], [11.116765, 1.535, 2.837184], [14.583849, 1.535, 7.538937], [2.97847, 1.535, 12.303895], [13.759796, -0.0, 15.114361], [17.225111, 0.0, 19.792618], [5.741088, -0.0, 24.449868], [6.282922, 1.535, 15.141765], [9.761509, 1.535, 19.792618], [13.237646, 1.535, 24.40939], [8.715719, -0.0, 15.136145], [12.198793, 0.0, 19.788141], [15.653048, -0.0, 24.451152], [16.210266, 1.535, 15.1223], [4.735191, 1.535, 19.788141], [8.173761, 1.535, 24.418007], [3.808112, -0.0, 15.342356], [7.273529, 0.0, 20.002646], [10.740442, 0.0, 24.67397], [11.268601, 1.535, 15.35021], [14.73713, 1.535, 20.002646], [18.186794, 1.535, 24.640295], [5.550163, -0.0, 17.558057], [9.015339, 0.0, 22.207576], [12.658936, 0.0, 26.804537], [13.01958, 1.535, 17.552642], [16.47894, 1.535, 22.207576], [19.870724, 1.535, 26.880519], [15.548468, -0.0, 17.764614], [19.017278, 0.0, 22.42208], [7.451529, -0.0, 27.112575], [8.085541, 1.535, 17.77605], [11.553676, 1.535, 22.42208], [15.139175, 1.535, 27.072884], [10.526369, -0.0, 17.764212], [13.99096, 0.0, 22.417604], [17.541756, 0.0, 27.075396], [17.991194, 1.535, 17.765254], [6.527358, 1.535, 22.417604], [9.839097, 1.535, 27.025536], [15.525841, 0.0, 14.131159], [4.049218, 0.0, 18.798166], [7.492949, -0.0, 23.435038], [8.025604, 1.535, 14.139255], [11.512819, 1.535, 18.798166], [14.977941, 1.535, 23.428005], [8.780096, 0.0, 18.755625], [12.23965, 0.0, 23.412055], [15.80257, 0.0, 28.072293], [16.235975, 1.535, 18.752256], [19.703252, 1.535, 23.412055], [8.106304, 1.535, 28.112991], [10.398702, -0.0, 15.888011], [13.872461, 0.0, 20.551176], [17.334978, 0.0, 25.21425], [17.876187, 1.535, 15.896759], [6.40886, 1.535, 20.551176], [9.838991, 1.535, 25.165697], [13.874409, -0.0, 16.983591], [17.343609, 0.0, 21.659046], [5.802444, -0.0, 26.321515], [6.414781, 1.535, 17.00472], [9.880008, 1.535, 21.659046], [13.499381, 1.535, 26.2519]]}}, "run_times": ["r²SCAN relaxation of a strained layer in the DFT code, 2 runs (20 atoms): 26 to 62 s each on 16 vCPUs (AMD EPYC, Intel Xeon).", "r²SCAN bands and permittivity of a strained layer in the DFT code, 2 runs (20 atoms): 82 to 164 s each on 16 vCPUs (Intel Xeon).", "r²SCAN, HSE06, dielectric-dependent hybrid and spin–orbit levels of a strained layer in the DFT code, 2 runs (20 atoms): 68 to 74 s each on 16 vCPUs (Intel Xeon).", "r²SCAN relaxation of the superlattice (120 atoms): 62 s on 16 vCPUs (AMD EPYC)."]}